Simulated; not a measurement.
{"formula": "YCo4Ge2", "space_group": "P4_2/mnm", "property": "relaxed structure and formation energy", "method": {"name": "r²SCAN", "program": "dft", "known_error": "On magnetic metals in our tests, it missed measured formation enthalpies by 0.08 eV per atom and volumes by 2% on average. Its competing phases and elements may have used any of our builds. Put on one zero, their energies agreed within 0.13 meV per atom in nine of ten, but about one magnetic run in fifty ended in another state."}, "notes": ["A learned potential took the relaxation's first steps, and DFT finished it. No distortion of lower symmetry was looked for, except any that an order of spins or orbitals brings, so the crystal may be unstable against one.", "The hull is built from a list of measured and predicted phases of these elements, in the same method. Most of those were relaxed by a learned potential and then loosely by DFT, which in a few left the potential's cell as it was.", "In our tests the cohesive energies of 22 transition metals missed by 0.4 eV per atom on average, and a compound carries its elements' errors in proportion.", "The states at the Fermi level are averaged over about 0.1 eV.", "The formation energy is relative to hcp Y (ferromagnetic in r²SCAN, unlike the real metal; the moments lower that metal by about 40 meV per Y atom), ferromagnetic fcc Co (lower in r²SCAN than its usual form) and diamond Ge.", "r²SCAN puts the magnetic metals Cr, Fe and Co too low in energy beside many of their compounds, so one that has been made can seem unstable, most of all where that element is among its competing phases. In our tests, the formation energies of CoSb, Co₂P, Zr₂Co, HfCo₂, FeGe, FeSi and Cr₃Si lay about 0.1 to 0.2 eV per atom above measured ones, but those of Pt's alloys with Cr or Fe (CrPt₃, FePt, FePt₃ and Fe₃Pt) lay about as far below.", "r²SCAN can give a metal moments that are too large, or that the real one lacks, and can choose the wrong order."], "values": {"formation_energy_eV_per_atom": -0.297, "energy_above_hull_meV_per_atom": 101, "cohesive_energy_eV_per_atom": 4.69, "band_gap_eV": 0.0, "states_at_fermi_level_per_eV_per_atom": 0.6, "unenhanced_sommerfeld_coefficient_mJ_per_K2_per_mol_of_atoms": 1.42, "density_g_per_cm3": 7.88, "volume_Å3_per_atom": 14.14, "magnetic_order": "ferromagnetic", "kind_of_order_is_decided_in_this_method": true, "net_moment_μB_per_formula_unit": 6.1, "dimensions_of_bonding": 3, "is_polar": false, "nearest_neighbours_Å": {"Co–Ge": 2.4, "Y–Ge": 2.87}, "neighbours": {"Y": "6 Ge (2 at 2.87 and 4 at 2.92 Å) and 12 Co (4 at 3.10 and 8 at 3.27 Å)", "Co": "3 Ge (1 at 2.40 and 2 at 2.44 Å), 6 Co (1 at 2.41, 4 at 2.58 and 1 at 2.70 Å) and 3 Y (1 at 3.10 and 2 at 3.27 Å) [1 more Ge at 3.18 Å]", "Ge": "6 Co (2 at 2.40 and 4 at 2.44 Å) and 3 Y (1 at 2.87 and 2 at 2.92 Å)"}, "shortest_distances_of_other_pairs_Å": {"Y–Y": 3.88, "Ge–Ge": 3.88}, "lowest_mixture_of_other_formulas": [{"formula": "YCo2Ge2", "space_group": "I4/mmm", "share_of_atoms": 0.714, "formation_energy_eV_per_atom": -0.557, "structure_is_from": "the Materials Project"}, {"formula": "Co", "share_of_atoms": 0.286}], "energy_above_that_mixture_meV_per_atom": 101}, "structure": {"cell": {"a": 7.141, "c": 3.883}, "sites": [["Y", "2a", 0, 0, 0], ["Co", "8i", 0.143, 0.5899, 0], ["Ge", "4f", 0.2846, 0.2846, 0]], "relaxed_in": "r²SCAN", "before_relaxation": {"source": "a calculated one from the Alexandria database", "space_group": "P4_2/mnm", "cell": {"a": 7.272, "c": 3.69}, "sites": [["Y", "2a", 0, 0, 0], ["Co", "8i", 0.1466, 0.5799, 0], ["Ge", "4f", 0.2765, 0.2765, 0]]}}, "notes_on_the_results": {"notes": ["Another structure of this formula, one built by analogy with a form of YRh₄Ge₂, in space group P2_1/c, lies 101 meV per atom above the crystal."]}, "run_times": {"relaxation_and_ground_state": ["The learned potential PET-OMat, first guess at the structure, which DFT may not use (14 atoms): 14 s on 4 vCPUs (Intel Xeon).", "r²SCAN single point, 6 runs (14 atoms): from 9 s (216 k-points, light settings) to 60 s (256 k-points, spin-polarised, light settings) on 4 vCPUs, summing to 3.4 min.", "r²SCAN single point, 20 runs (spin-polarised): from 8 s (14 atoms, 216 k-points, light settings) to 3.5 min (56 atoms, 4×4×4 k-mesh, light settings) on 16 vCPUs, summing to 17 min.", "r²SCAN relaxation, 6 runs (spin-polarised): from 19 s (14 atoms, 180 k-points, 6 steps) to 5.0 min (56 atoms, 75 k-points, 8 steps) on 16 vCPUs, summing to 8.9 min.", "r²SCAN single point with band energies (14 atoms, 448 k-points, bands at 138 k-points, spin-polarised): 17 s on 16 vCPUs (AMD EPYC).", "Together these used 7.1 vCPU-hours."]}}